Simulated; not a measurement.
{"formula": "FeSi", "space_group": "Pm-3m", "property": "surface energy and work function", "of": {"face": "(1 1 0)", "termination": "FeSi, with FeSi at 1.93 Å beneath it as cut"}, "method": {"name": "r²SCAN on a slab", "program": "dft", "known_error": "In our r²SCAN tests, work functions were 0.2 eV too low on average and up to 0.7 (37 faces of 16 crystals), and five elements' mean surface energies within 21% of measurement; compounds' are untested."}, "notes": ["The slab has no spin, so any moment that Fe would take up at the face is left out.", "The surface stress is rough: in our test on one face of a metal, it went from 0.8 to 1.9 N/m with the mesh and the thickness.", "The cut breaks 38.0 Fe–Si (2.36 Å) and 19.0 Fe–Fe (2.73 Å) bonds per nm², for the two new faces together.", "The slab is bare and stoichiometric. A learned potential (PET-OMat) chose its cut and starting positions, from which r²SCAN relaxed it. A reconstruction may have been missed, and no other thickness was tried.", "The remaining notes are on the crystal's structure and ground state.", "r²SCAN puts the magnetic metals Cr, Fe and Co too low in energy beside many of their compounds, so one that has been made can seem unstable, most of all where that element is among its competing phases."], "values": {"surface_energy_J_per_m2": 1.86, "work_function_eV": 4.97, "tensile_surface_stress_averaged_over_directions_N_per_m": 4.8, "outer_atoms_move_out_from_slab_middle_A": {"Fe": -0.07, "Si": 0.07}}, "structure": {"cell": {"a": 2.727}, "sites": [["Fe", "1a", 0, 0, 0], ["Si", "1b", 0.5, 0.5, 0.5]], "relaxed_in": "r²SCAN", "starting_structure": "a calculated one from the Materials Cloud three-dimensional crystals database, as copied in the data set Massive Atomic Diversity", "slab": {"atoms": 16, "thickness_A": 15.4, "surface_cell": {"a": 2.73, "b": 3.86, "gamma": 90.0}}}, "ground_state": {"method": "r²SCAN", "program": "dft", "energy_above_hull_meV_per_atom": 7, "magnetic_order": "none"}, "notes_on_the_results": {"notes": ["The remaining notes are on the crystal's structure and ground state.", "The crystal lies 7 meV per atom above another structure of this formula, one from the Materials Project in space group P2_13."]}, "run_times": {"this_property": ["The learned potential PET-OMat, first guess at the structure, which DFT may not use (2 atoms): 5 s on 4 vCPUs (AMD EPYC).", "The learned potential PET-OMat, screening and relaxations of candidate slabs, 3 runs (at most 112 atoms): from 19 s (1 face) to 54 s (7 faces) on 16 vCPUs (Intel Xeon), summing to 1.8 min.", "r²SCAN relaxation in a fixed cell, 4 runs (cell with vacuum): from 14 s (16 atoms, 140 k-points, 4 steps) to 43 s (40 atoms, 60 k-points, 6 steps) on 16 vCPUs (AMD EPYC), summing to 87 s.", "r²SCAN single point, 4 runs (cell with vacuum): from 13 s (24 atoms, 225 k-points) to 45 s (40 atoms, 135 k-points) on 16 vCPUs (AMD EPYC), summing to 89 s.", "r²SCAN single point, 4 runs: from 7 s (4 atoms, 5,400 k-points) to 51 s (4 atoms, 5,670 k-points) on 4 vCPUs (AMD EPYC), summing to 96 s.", "Together these used 83 vCPU-minutes.", "These runs were for 4 cuts of its faces together."]}}